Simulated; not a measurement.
{"formula": "Rb2CuMnSe4", "space_group": "Fddd", "property": "relaxed structure and formation energy", "method": {"name": "r²SCAN+rVV10", "program": "dft"}, "notes": ["A learned potential took the relaxation's first steps, and DFT finished it. No distortion of lower symmetry was looked for, except any that an order of spins or orbitals brings, so the crystal may be unstable against one.", "The hull is built from a list of measured and predicted phases of these elements, in the same method. Most of those were relaxed by a learned potential and then loosely by DFT, which in a few left the potential's cell as it was.", "In our tests the cohesive energies of 22 transition metals missed by 0.4 eV per atom on average, and a compound carries its elements' errors in proportion.", "The formation energy is relative to bcc Rb, fcc Cu, antiferromagnetic δ-Mn (lower in r²SCAN+rVV10 than its usual form) and trigonal Se.", "Our list of phases has no other structure of this formula, so none was compared.", "r²SCAN+rVV10 can choose the wrong magnetic order, or give one to a crystal that really has none."], "caution": "Some of these results are doubtful; see the notes after them.", "structure": {"origin_choice": 2, "cell": {"a": 5.772, "b": 13.309, "c": 23.503}, "sites": [["Rb", "16g", 0.125, 0.125, 0.4436], ["Cu", "8a", 0.125, 0.125, 0.125], ["Mn", "8b", 0.125, 0.125, 0.625], ["Se", "32h", 0.1099, 0.2784, 0.9308]], "relaxed_in": "r²SCAN+rVV10", "before_relaxation": {"source": "a calculated one from the Alexandria database", "space_group": "Fddd", "origin_choice": 2, "cell": {"a": 5.812, "b": 13.837, "c": 24.191}, "sites": [["Rb", "16g", 0.125, 0.125, 0.4443], ["Cu", "8a", 0.125, 0.125, 0.125], ["Mn", "8b", 0.125, 0.125, 0.625], ["Se", "32h", 0.1061, 0.2806, 0.9292]]}}, "values": {"formation_energy_eV_per_atom": -0.85, "energy_above_hull_meV_per_atom": 59, "cohesive_energy_eV_per_atom": 3.36, "band_gap_eV": 0.15, "gap_is_direct": false, "least_direct_gap_eV": 0.27, "density_g_per_cm3": 4.45, "volume_Å3_per_atom": 28.21, "magnetic_order": "ferromagnetic", "kind_of_order_is_decided_in_this_method": false, "net_moment_μB_per_formula_unit": 2.0, "dimensions_of_bonding": 3, "is_polar": false, "nearest_neighbours_Å": {"Mn–Se": 2.28, "Cu–Se": 2.39, "Rb–Se": 3.48}, "neighbours": {"Rb": "8 Se at 3.48 to 3.62 Å", "Cu": "4 Se at 2.39 Å and 2 Mn at 2.89 Å [CuSe₄ tetrahedron, angles 100 to 115°]", "Mn": "4 Se at 2.28 Å and 2 Cu at 2.89 Å [MnSe₄ tetrahedron]", "Se": "1 Mn at 2.28 Å, 1 Cu at 2.39 Å (Mn–Se–Cu 76°) and 4 Rb at 3.48 to 3.62 Å"}, "shortest_distances_of_other_pairs_Å": {"Rb–Cu": 3.97, "Rb–Mn": 3.97}, "lowest_mixture_of_other_formulas": [{"formula": "Rb2Mn3Se4", "space_group": "Ibam", "share_of_atoms": 0.375, "formation_energy_eV_per_atom": -1.199, "structure_is_from": "the Materials Project"}, {"formula": "RbCu2Se2", "space_group": "I4/mmm", "share_of_atoms": 0.312, "formation_energy_eV_per_atom": -0.65, "structure_is_by_analogy": true}, {"formula": "Rb2Se5", "space_group": "P2_12_12_1", "share_of_atoms": 0.182, "formation_energy_eV_per_atom": -0.71, "structure_is_from": "the Materials Project"}, {"formula": "Rb2Se3", "space_group": "Cmc2_1", "share_of_atoms": 0.13, "formation_energy_eV_per_atom": -0.967, "structure_is_from": "the Materials Project"}], "energy_above_that_mixture_meV_per_atom": 59}, "notes_on_the_results": {"notes": ["Through its 4 Se, Cu shares edges with 2 Mn. Through its 4 Se, Mn shares edges with 2 Cu. That count leaves out Rb.", "The relaxed crystal is itself among the listed phases, one from Alexandria.", "The magnetic order is undecided, since the lowest states are too close to rank with confidence.", "The gap depends on the order: in r²SCAN+rVV10 and on the same k-points, another state, with opposed spins and no net moment, has a gap that is 0.11 eV wider.", "The band gap is indirect, from the zone-boundary point k = (0.5, 0.5, 0.5) to Γ. Both edges of the gap belong to the majority spin. The least direct gap within one spin lies at the zone-boundary point k = (0.5, 0.5, 0.5). Here k is in the reciprocal axes of the conventional cell.", "Calculated moments can open a gap as narrow as this crystal's in one that is really a metal, as r²SCAN's do in TaSe₂, though a real gap may also be wider."], "on_the_method": {"known_error": "On compounds with a large volume per atom in our tests, it missed measured formation enthalpies by 0.06 eV per atom and volumes by 1.7% on average. Its competing phases and elements may have used any of our builds. Put on one zero, their energies agreed within 0.13 meV per atom in nine of ten, but about one magnetic run in fifty ended in another state."}}, "run_times": {"relaxation_and_ground_state": ["The learned potential PET-OMat, first guess at the structure, which DFT may not use (16 atoms): 11 s on 4 vCPUs (AMD EPYC).", "r²SCAN+rVV10 single point, 2 runs (16 atoms): 20 s (48 k-points, light settings) and 51 s (20 k-points, spin-polarised) on 4 vCPUs (Intel Xeon).", "r²SCAN+rVV10 single point, 14 runs (spin-polarised): from 9 s (16 atoms, 72 k-points, light settings) to 76 s (32 atoms, 60 k-points, light settings) on 16 vCPUs, summing to 8.9 min.", "r²SCAN+rVV10 relaxation (16 atoms, 48 k-points, spin-polarised, 6 steps): 43 s on 16 vCPUs (Intel Xeon).", "r²SCAN+rVV10 single point with band energies, 3 runs (16 atoms, 120 k-points, spin-polarised): from 19 s (bands at 75 k-points) to 42 s (bands at 27 k-points) on 16 vCPUs, summing to 1.7 min.", "Together these used 3.1 vCPU-hours."]}}